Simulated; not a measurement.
{"material": "amorphous Al₂Hf₂O₇ on Si", "family": "amorphous insulators on silicon, germanium and other cubic channels", "design": {"channel": "Si", "host": "Al", "guest": "Hf", "share": 0.5, "nitrogen": 0}, "what": "one periodic stack of amorphous Al₂Hf₂O₇ and Si(001), with two interfaces", "formula": "Al22Hf22O93Si88", "method": "A stack is periodic, with two abrupt interfaces on Si(001), and has no native oxide, interlayer, hydrogen or fixed charge. The insulator has just enough extra anions to take the electrons of the faces' cut bonds. The insulator was melted and quenched between the faces by the learned potential PET-MAD, with every mass set to 25 u, under restraints that keep the channel whole, its back bonds free of anions, the anions apart and the film unpolarised. Then r²SCAN relaxed it for up to about eight steps at one k-point, with the channel's inner planes held, and lined up the two sides by the potentials at their atoms. The insulator's edges are medians over 6 cells of the glass alone, which PET-MAD quenched and r²SCAN relaxed. They are from PBE0 with 1/ε∞ of exact exchange, in one snapshot of PET-MAD's zero-point and 300 K vibrations. The channel's edges are HSE06's at r²SCAN's lattice, with the valence edge raised as spin–orbit coupling raises r²SCAN's. The code is our DFT code, but for the channel's lattice and spin–orbit shift and the glass's ε∞, which are VASP's.", "check_against_measurements": {"summary": "This method failed its check, against internal photoemission from one group on 12 channels and photoemission from seven groups on silicon. Between channels, a change in the insulator's conduction edge over the channel's valence edge was 0.68 eV off (root mean square), where 0.5 was allowed and predicting no change gives 0.70. A change of insulator was 0.69 eV off for electrons, against 0.64, and 0.87 for holes, against 0.92. Without silica, both were about twice as far off as predicting no change. Against internal photoemission, the conduction edges of insulators other than silica lay 0.5 eV too low on silicon, on average, and 0.5 eV too high on germanium. Barriers for holes were 0.7 eV too high on average, and Al₂O₃'s and HfO₂'s on silicon 0.9 to 2.3 eV too high. Nine of the alloy channels weren't compared, SiGe among them. The channel's gap, which the barrier for electrons subtracts, is unchecked, as are the density, the permittivity and the bonds.", "properties": {}}, "caveats": ["The potential feels no long-range field, and it sets where the ions near the interface end up, and so the interface's dipole. Melting eight pairs again in r²SCAN moved their mean barriers by up to 0.7 eV, and the standard errors leave that out.", "A stack has a gap if r²SCAN gives it over 0.3 eV at its one k-point. The others are averaged in, and the mean is unsound if they are the majority.", "By our own rule, a cell is partly crystallised if its cations' strongest Bragg peak is over half a perfect crystal's. Glassy ones have 0.15 to 0.4 of it, and some lie between.", "The hybrid's gaps of these glasses can miss those of real films by about 2 eV either way. Silica's is 9.9 eV against a measured 8.9 (Afanas'ev and Stesmans, 2000)."], "against_photoemission": "In this design's mean, the insulator's conduction edge over the channel's valence edge is 0.53 eV below one group's measured value, and the barrier for holes is 1.50 eV above one group's measured value.", "this_stack": {"electron_barrier_ev": 1.839, "hole_barrier_ev": null, "r2scan_gap_at_one_k_point_ev": 1.095}, "mean_of_all_stacks": {"electron_barrier_ev": 1.531, "hole_barrier_ev": null, "percent_with_a_gap": 100.0}, "partly_crystallised": false, "strongest_bragg_peak_of_the_cations": 0.188, "mean_atom_of_the_channel_faces": {"bonds_to_insulator_anions": 2.0, "bonds_to_insulator_cations": 0.0, "bonds_along_the_face": 0.0, "share_with_under_four_bonds": 0.0}, "largest_force_left_ev_angstrom": 0.067, "quench_ps": 13.8, "structure_from_learned_potential": {"lattice_angstrom": [[10.88, 0.0, 0.0], [0.0, 10.88, 0.0], [0.0, 0.0, 30.559]], "sites_fractional": [["Si", 0.0207, 0.0215, 0.446], ["Si", 0.2181, 0.2409, 0.4462], ["Si", 0.0336, 0.524, 0.4468], ["Si", 0.2313, 0.7367, 0.4476], ["Si", 0.528, 0.0423, 0.4408], ["Si", 0.7302, 0.248, 0.4448], ["Si", 0.5301, 0.5153, 0.4522], ["Si", 0.7303, 0.7307, 0.4482], ["Si", 0.1259, 0.3821, 0.3988], ["Si", 0.3724, 0.1393, 0.4017], ["Si", 0.1252, 0.876, 0.4016], ["Si", 0.3796, 0.6242, 0.4068], ["Si", 0.6226, 0.3816, 0.3997], ["Si", 0.8741, 0.1302, 0.4032], ["Si", 0.6266, 0.8782, 0.4028], ["Si", 0.8771, 0.6254, 0.4044], ["Si", 0.9983, 0.2524, 0.3566], ["Si", 0.2526, 0.002, 0.3574], ["Si", 0.9988, 0.751, 0.3574], ["Si", 0.2578, 0.5042, 0.3571], ["Si", 0.4992, 0.2556, 0.3556], ["Si", 0.7531, 0.0011, 0.3573], ["Si", 0.4987, 0.7512, 0.3585], ["Si", 0.7545, 0.5024, 0.357], ["Si", 0.125, 0.125, 0.3115], ["Si", 0.375, 0.375, 0.3115], ["Si", 0.125, 0.625, 0.3115], ["Si", 0.375, 0.875, 0.3115], ["Si", 0.625, 0.125, 0.3115], ["Si", 0.875, 0.375, 0.3115], ["Si", 0.625, 0.625, 0.3115], ["Si", 0.875, 0.875, 0.3115], ["Si", 0.0, 0.0, 0.267], ["Si", 0.25, 0.25, 0.267], ["Si", 0.0, 0.5, 0.267], ["Si", 0.25, 0.75, 0.267], ["Si", 0.5, 0.0, 0.267], ["Si", 0.75, 0.25, 0.267], ["Si", 0.5, 0.5, 0.267], ["Si", 0.75, 0.75, 0.267], ["Si", 0.125, 0.375, 0.2225], ["Si", 0.375, 0.125, 0.2225], ["Si", 0.125, 0.875, 0.2225], ["Si", 0.375, 0.625, 0.2225], ["Si", 0.625, 0.375, 0.2225], ["Si", 0.875, 0.125, 0.2225], ["Si", 0.625, 0.875, 0.2225], ["Si", 0.875, 0.625, 0.2225], ["Si", 0.0, 0.25, 0.178], ["Si", 0.25, 0.0, 0.178], ["Si", 0.0, 0.75, 0.178], ["Si", 0.25, 0.5, 0.178], ["Si", 0.5, 0.25, 0.178], ["Si", 0.75, 0.0, 0.178], ["Si", 0.5, 0.75, 0.178], ["Si", 0.75, 0.5, 0.178], ["Si", 0.125, 0.125, 0.1335], ["Si", 0.375, 0.375, 0.1335], ["Si", 0.125, 0.625, 0.1335], ["Si", 0.375, 0.875, 0.1335], ["Si", 0.625, 0.125, 0.1335], ["Si", 0.875, 0.375, 0.1335], ["Si", 0.625, 0.625, 0.1335], ["Si", 0.875, 0.875, 0.1335], ["Si", 0.0051, 0.9965, 0.0879], ["Si", 0.254, 0.2478, 0.0875], ["Si", 0.9976, 0.5008, 0.0905], ["Si", 0.2536, 0.7495, 0.0906], ["Si", 0.4966, 0.0062, 0.0888], ["Si", 0.7576, 0.2433, 0.09], ["Si", 0.5028, 0.4981, 0.0884], ["Si", 0.7515, 0.7476, 0.0884], ["Si", 0.1276, 0.3809, 0.0479], ["Si", 0.3774, 0.1275, 0.0389], ["Si", 0.1385, 0.876, 0.0444], ["Si", 0.3795, 0.6294, 0.0459], ["Si", 0.6351, 0.3701, 0.047], ["Si", 0.8863, 0.1244, 0.0429], ["Si", 0.625, 0.8789, 0.0477], ["Si", 0.8756, 0.6203, 0.0433], ["Si", 0.9971, 0.2737, 0.0015], ["Si", 0.2777, 0.976, 0.9941], ["Si", 0.0283, 0.7284, 0.0056], ["Si", 0.2319, 0.5249, 0.0046], ["Si", 0.5358, 0.2338, 0.0], ["Si", 0.7339, 0.0166, 0.004], ["Si", 0.4878, 0.7723, 0.0028], ["Si", 0.7762, 0.4654, 0.9999], ["Al", 0.1623, 0.1559, 0.9208], ["Hf", 0.3494, 0.398, 0.6719], ["O", 0.5213, 0.305, 0.8703], ["O", 0.2684, 0.0056, 0.6218], ["O", 0.1592, 0.0813, 0.6948], ["O", 0.3039, 0.2305, 0.8992], ["Hf", 0.82, 0.3442, 0.6082], ["Al", 0.7806, 0.9558, 0.7476], ["O", 0.0806, 0.8182, 0.6684], ["Al", 0.4487, 0.6069, 0.8409], ["Al", 0.6556, 0.3382, 0.9153], ["O", 0.4474, 0.0885, 0.8204], ["Hf", 0.9166, 0.8636, 0.643], ["Al", 0.2654, 0.5764, 0.5909], ["O", 0.2013, 0.3222, 0.7014], ["O", 0.5503, 0.5064, 0.8073], ["O", 0.5381, 0.0427, 0.7003], ["O", 0.9795, 0.9747, 0.4939], ["O", 0.7008, 0.933, 0.8707], ["Hf", 0.8083, 0.78, 0.8408], ["O", 0.8021, 0.4072, 0.722], ["O", 0.8329, 0.52, 0.5647], ["Hf", 0.9162, 0.5377, 0.6899], ["Hf", 0.5372, 0.1332, 0.7595], ["Al", 0.7849, 0.6366, 0.6025], ["O", 0.1381, 0.1987, 0.598], ["O", 0.2486, 0.3277, 0.7965], ["O", 0.6299, 0.6255, 0.4635], ["Al", 0.4347, 0.163, 0.8714], ["O", 0.6312, 0.1394, 0.4611], ["Hf", 0.3423, 0.1667, 0.5909], ["Hf", 0.9937, 0.0095, 0.8307], ["O", 0.0023, 0.4122, 0.8847], ["Hf", 0.0644, 0.2366, 0.6638], ["O", 0.776, 0.3319, 0.4848], ["O", 0.2458, 0.0374, 0.542], ["O", 0.4603, 0.768, 0.8499], ["O", 0.7368, 0.3938, 0.8687], ["O", 0.4824, 0.376, 0.7242], ["Al", 0.7072, 0.6929, 0.7485], ["O", 0.3128, 0.5067, 0.8623], ["Hf", 0.5021, 0.4126, 0.5625], ["O", 0.8634, 0.6424, 0.746], ["O", 0.8523, 0.7806, 0.5842], ["O", 0.5231, 0.5455, 0.896], ["O", 0.2294, 0.303, 0.4943], ["Al", 0.6414, 0.6215, 0.9262], ["Al", 0.6203, 0.3775, 0.8281], ["O", 0.6094, 0.5838, 0.7249], ["O", 0.9612, 0.7969, 0.9662], ["Hf", 0.2275, 0.6829, 0.6809], ["O", 0.6683, 0.744, 0.8024], ["Al", 0.6768, 0.0489, 0.9125], ["O", 0.8783, 0.1473, 0.8192], ["O", 0.0719, 0.2316, 0.9592], ["O", 0.3852, 0.8717, 0.9847], ["Al", 0.3433, 0.929, 0.5175], ["O", 0.9961, 0.9597, 0.5904], ["O", 0.9038, 0.3752, 0.8105], ["Hf", 0.0959, 0.9193, 0.7267], ["O", 0.7627, 0.4977, 0.6437], ["O", 0.5049, 0.4326, 0.6358], ["O", 0.1151, 0.0489, 0.7835], ["O", 0.7413, 0.9725, 0.6487], ["O", 0.7167, 0.0046, 0.544], ["Hf", 0.6334, 0.4224, 0.6839], ["O", 0.6939, 0.8341, 0.7193], ["O", 0.7903, 0.7881, 0.4918], ["O", 0.6302, 0.1183, 0.9855], ["O", 0.9196, 0.6437, 0.8294], ["Al", 0.9806, 0.4978, 0.8375], ["O", 0.7068, 0.4822, 0.9511], ["O", 0.901, 0.1742, 0.6423], ["O", 0.8621, 0.9121, 0.7962], ["Al", 0.0178, 0.6567, 0.7707], ["O", 0.3558, 0.5917, 0.789], ["Hf", 0.3494, 0.0159, 0.6814], ["O", 0.5, 0.4467, 0.4982], ["O", 0.7583, 0.1159, 0.7285], ["O", 0.6325, 0.6898, 0.6067], ["Al", 0.6133, 0.9114, 0.6773], ["O", 0.4688, 0.0023, 0.4889], ["Hf", 0.4709, 0.7546, 0.5991], ["Hf", 0.5435, 0.9222, 0.8373], ["Al", 0.863, 0.4167, 0.5211], ["Al", 0.5634, 0.0286, 0.5383], ["O", 0.2293, 0.5124, 0.6426], ["Al", 0.767, 0.1234, 0.6688], ["Hf", 0.1926, 0.2057, 0.7543], ["O", 0.7641, 0.7165, 0.9059], ["O", 0.937, 0.8868, 0.8793], ["Hf", 0.8977, 0.273, 0.87], ["O", 0.4196, 0.5841, 0.5712], ["O", 0.4648, 0.8971, 0.5573], ["O", 0.8832, 0.3656, 0.9871], ["O", 0.5695, 0.7082, 0.9658], ["O", 0.1264, 0.1251, 0.4548], ["O", 0.0025, 0.2351, 0.7314], ["O", 0.1288, 0.6255, 0.9886], ["Al", 0.2485, 0.4836, 0.8085], ["O", 0.3244, 0.3469, 0.5762], ["O", 0.7664, 0.9612, 0.9531], ["Hf", 0.1286, 0.3557, 0.545], ["O", 0.6699, 0.3489, 0.5721], ["O", 0.9155, 0.9406, 0.7093], ["O", 0.2762, 0.8577, 0.7099], ["O", 0.691, 0.2621, 0.6578], ["O", 0.2229, 0.0288, 0.9489], ["O", 0.5192, 0.0479, 0.8983], ["Hf", 0.3829, 0.4098, 0.9102], ["Hf", 0.8439, 0.2668, 0.7618], ["O", 0.3752, 0.2033, 0.6532], ["O", 0.5247, 0.3095, 0.9524], ["O", 0.7491, 0.1974, 0.9109], ["O", 0.2833, 0.8045, 0.4914], ["O", 0.6267, 0.9862, 0.7816], ["O", 0.6508, 0.2677, 0.7873], ["O", 0.4773, 0.8646, 0.6529], ["O", 0.8731, 0.6851, 0.6544], ["O", 0.2855, 0.7237, 0.618], ["O", 0.1297, 0.6325, 0.4621], ["O", 0.3556, 0.1235, 0.7413], ["O", 0.1003, 0.5386, 0.8016], ["O", 0.3629, 0.5718, 0.7057], ["O", 0.0779, 0.8033, 0.7758], ["Al", 0.1382, 0.0282, 0.5859], ["O", 0.0004, 0.4498, 0.4922], ["Hf", 0.8586, 0.9028, 0.5356], ["O", 0.2965, 0.4618, 0.9622], ["Al", 0.8588, 0.8401, 0.9279], ["O", 0.5007, 0.1597, 0.5617], ["O", 0.0797, 0.603, 0.7153], ["O", 0.151, 0.525, 0.5575], ["Al", 0.4682, 0.5329, 0.7511], ["O", 0.9447, 0.3128, 0.5578], ["O", 0.0473, 0.1359, 0.879], ["O", 0.9839, 0.4003, 0.6505]]}, "structure_after_r2scan": {"lattice_angstrom": [[10.88, 0.0, 0.0], [0.0, 10.88, 0.0], [0.0, 0.0, 30.559]], "sites_fractional": [["Si", 0.0181, 0.0185, 0.4444], ["Si", 0.2156, 0.238, 0.4443], ["Si", 0.0303, 0.5218, 0.4452], ["Si", 0.2291, 0.7345, 0.4457], ["Si", 0.5256, 0.0405, 0.4395], ["Si", 0.7293, 0.2464, 0.4428], ["Si", 0.5275, 0.5132, 0.4503], ["Si", 0.7273, 0.7287, 0.4463], ["Si", 0.1237, 0.3805, 0.3979], ["Si", 0.3709, 0.138, 0.4009], ["Si", 0.123, 0.8742, 0.4007], ["Si", 0.3779, 0.6223, 0.4062], ["Si", 0.6212, 0.3804, 0.3987], ["Si", 0.8732, 0.1283, 0.4025], ["Si", 0.6245, 0.8772, 0.4021], ["Si", 0.8744, 0.6236, 0.4037], ["Si", 0.9972, 0.2506, 0.3559], ["Si", 0.2511, 0.0007, 0.3568], ["Si", 0.9974, 0.7489, 0.3567], ["Si", 0.2563, 0.503, 0.3565], ["Si", 0.4985, 0.2543, 0.3549], ["Si", 0.752, 0.0003, 0.3568], ["Si", 0.4975, 0.7495, 0.3579], ["Si", 0.7529, 0.5012, 0.3561], ["Si", 0.125, 0.125, 0.3115], ["Si", 0.375, 0.375, 0.3115], ["Si", 0.125, 0.625, 0.3115], ["Si", 0.375, 0.875, 0.3115], ["Si", 0.625, 0.125, 0.3115], ["Si", 0.875, 0.375, 0.3115], ["Si", 0.625, 0.625, 0.3115], ["Si", 0.875, 0.875, 0.3115], ["Si", 0.0, 0.0, 0.267], ["Si", 0.25, 0.25, 0.267], ["Si", 0.0, 0.5, 0.267], ["Si", 0.25, 0.75, 0.267], ["Si", 0.5, 0.0, 0.267], ["Si", 0.75, 0.25, 0.267], ["Si", 0.5, 0.5, 0.267], ["Si", 0.75, 0.75, 0.267], ["Si", 0.125, 0.375, 0.2225], ["Si", 0.375, 0.125, 0.2225], ["Si", 0.125, 0.875, 0.2225], ["Si", 0.375, 0.625, 0.2225], ["Si", 0.625, 0.375, 0.2225], ["Si", 0.875, 0.125, 0.2225], ["Si", 0.625, 0.875, 0.2225], ["Si", 0.875, 0.625, 0.2225], ["Si", 0.0, 0.25, 0.178], ["Si", 0.25, 0.0, 0.178], ["Si", 0.0, 0.75, 0.178], ["Si", 0.25, 0.5, 0.178], ["Si", 0.5, 0.25, 0.178], ["Si", 0.75, 0.0, 0.178], ["Si", 0.5, 0.75, 0.178], ["Si", 0.75, 0.5, 0.178], ["Si", 0.125, 0.125, 0.1335], ["Si", 0.375, 0.375, 0.1335], ["Si", 0.125, 0.625, 0.1335], ["Si", 0.375, 0.875, 0.1335], ["Si", 0.625, 0.125, 0.1335], ["Si", 0.875, 0.375, 0.1335], ["Si", 0.625, 0.625, 0.1335], ["Si", 0.875, 0.875, 0.1335], ["Si", 0.0041, 0.9963, 0.0874], ["Si", 0.2522, 0.2481, 0.0871], ["Si", 0.9968, 0.4998, 0.0898], ["Si", 0.2522, 0.7497, 0.0899], ["Si", 0.4969, 0.0049, 0.0884], ["Si", 0.7565, 0.2431, 0.0894], ["Si", 0.5017, 0.498, 0.0881], ["Si", 0.7509, 0.7467, 0.088], ["Si", 0.1239, 0.3778, 0.0462], ["Si", 0.3729, 0.1239, 0.0383], ["Si", 0.1334, 0.8728, 0.0432], ["Si", 0.3758, 0.6263, 0.0449], ["Si", 0.6309, 0.3673, 0.0458], ["Si", 0.8825, 0.1218, 0.0415], ["Si", 0.6212, 0.8739, 0.0464], ["Si", 0.872, 0.6176, 0.042], ["Si", 0.9914, 0.2713, 0.9998], ["Si", 0.273, 0.9716, 0.9934], ["Si", 0.0249, 0.7242, 0.0037], ["Si", 0.2273, 0.5228, 0.0033], ["Si", 0.5317, 0.2284, 0.9992], ["Si", 0.7289, 0.0125, 0.0029], ["Si", 0.4815, 0.7696, 0.0013], ["Si", 0.7719, 0.4608, 0.9985], ["Al", 0.155, 0.1496, 0.92], ["Hf", 0.3422, 0.3894, 0.6708], ["O", 0.5127, 0.296, 0.8685], ["O", 0.2627, 0.9964, 0.6202], ["O", 0.1507, 0.0711, 0.693], ["O", 0.2948, 0.2243, 0.8976], ["Hf", 0.8136, 0.336, 0.6068], ["Al", 0.7729, 0.9457, 0.7465], ["O", 0.0729, 0.8079, 0.6665], ["Al", 0.4412, 0.597, 0.8395], ["Al", 0.6496, 0.3323, 0.9141], ["O", 0.435, 0.08, 0.8196], ["Hf", 0.9099, 0.8549, 0.6412], ["Al", 0.2635, 0.5681, 0.5893], ["O", 0.1947, 0.3107, 0.6995], ["O", 0.5415, 0.4959, 0.8054], ["O", 0.5303, 0.0323, 0.6997], ["O", 0.9753, 0.9721, 0.4924], ["O", 0.6919, 0.9266, 0.8692], ["Hf", 0.799, 0.7712, 0.8398], ["O", 0.794, 0.395, 0.72], ["O", 0.8285, 0.5159, 0.5637], ["Hf", 0.9083, 0.5275, 0.6882], ["Hf", 0.527, 0.1224, 0.7591], ["Al", 0.7787, 0.6308, 0.6013], ["O", 0.1318, 0.1899, 0.5972], ["O", 0.2407, 0.3195, 0.7943], ["O", 0.6272, 0.6235, 0.4619], ["Al", 0.4252, 0.156, 0.8705], ["O", 0.6286, 0.1389, 0.4586], ["Hf", 0.3343, 0.1599, 0.5896], ["Hf", 0.985, 0.0012, 0.8298], ["O", 0.9941, 0.4051, 0.8831], ["Hf", 0.0558, 0.2262, 0.6627], ["O", 0.7744, 0.33, 0.4829], ["O", 0.2411, 0.0325, 0.5406], ["O", 0.4536, 0.7585, 0.8475], ["O", 0.7289, 0.3841, 0.8664], ["O", 0.4737, 0.3677, 0.7224], ["Al", 0.6995, 0.6825, 0.747], ["O", 0.3063, 0.4972, 0.8605], ["Hf", 0.4964, 0.4003, 0.5601], ["O", 0.8554, 0.6318, 0.7433], ["O", 0.8437, 0.7758, 0.5823], ["O", 0.5178, 0.5363, 0.8941], ["O", 0.2259, 0.2997, 0.4928], ["Al", 0.6328, 0.6152, 0.9253], ["Al", 0.6109, 0.3671, 0.8268], ["O", 0.6011, 0.5748, 0.7229], ["O", 0.9581, 0.7903, 0.9636], ["Hf", 0.2202, 0.6743, 0.6792], ["O", 0.6634, 0.7327, 0.8006], ["Al", 0.6684, 0.0418, 0.912], ["O", 0.8698, 0.1387, 0.8182], ["O", 0.0627, 0.2283, 0.9566], ["O", 0.3803, 0.8687, 0.982], ["Al", 0.3408, 0.9261, 0.516], ["O", 0.9913, 0.9513, 0.589], ["O", 0.898, 0.3659, 0.8089], ["Hf", 0.0872, 0.9095, 0.7255], ["O", 0.7531, 0.4896, 0.6422], ["O", 0.4975, 0.4207, 0.6339], ["O", 0.1045, 0.039, 0.7814], ["O", 0.7319, 0.9637, 0.6471], ["O", 0.7119, 0.0033, 0.5416], ["Hf", 0.6256, 0.4119, 0.6824], ["O", 0.6868, 0.8245, 0.718], ["O", 0.7885, 0.7856, 0.4899], ["O", 0.6248, 0.1126, 0.9831], ["O", 0.9113, 0.6354, 0.8264], ["Al", 0.9723, 0.49, 0.836], ["O", 0.7003, 0.4766, 0.9495], ["O", 0.8939, 0.1623, 0.6406], ["O", 0.8544, 0.9035, 0.7947], ["Al", 0.0086, 0.646, 0.7691], ["O", 0.3477, 0.5827, 0.7871], ["Hf", 0.3415, 0.0061, 0.6802], ["O", 0.4973, 0.4421, 0.4962], ["O", 0.7524, 0.1052, 0.7271], ["O", 0.6269, 0.6862, 0.6063], ["Al", 0.6052, 0.9014, 0.6762], ["O", 0.466, 0.0006, 0.4877], ["Hf", 0.4655, 0.7487, 0.5973], ["Hf", 0.5329, 0.916, 0.8374], ["Al", 0.8596, 0.4138, 0.52], ["Al", 0.5583, 0.0283, 0.5374], ["O", 0.2234, 0.5032, 0.6404], ["Al", 0.7597, 0.1137, 0.6677], ["Hf", 0.1838, 0.1962, 0.753], ["O", 0.756, 0.7096, 0.9046], ["O", 0.9285, 0.8785, 0.8776], ["Hf", 0.8915, 0.2642, 0.8693], ["O", 0.4176, 0.5752, 0.5696], ["O", 0.461, 0.8954, 0.5566], ["O", 0.8786, 0.3629, 0.9839], ["O", 0.559, 0.7051, 0.963], ["O", 0.125, 0.1213, 0.4528], ["O", 0.994, 0.2254, 0.73], ["O", 0.1262, 0.6233, 0.9856], ["Al", 0.2405, 0.4752, 0.8072], ["O", 0.3153, 0.3399, 0.5747], ["O", 0.7605, 0.9548, 0.9518], ["Hf", 0.1239, 0.3525, 0.5432], ["O", 0.6666, 0.3433, 0.5694], ["O", 0.9075, 0.9304, 0.7075], ["O", 0.2677, 0.8482, 0.7083], ["O", 0.6846, 0.2522, 0.6554], ["O", 0.2163, 0.0235, 0.9481], ["O", 0.5113, 0.0411, 0.8966], ["Hf", 0.3762, 0.4029, 0.9094], ["Hf", 0.8356, 0.2572, 0.761], ["O", 0.3699, 0.1933, 0.6516], ["O", 0.5181, 0.3025, 0.9508], ["O", 0.7412, 0.1901, 0.9091], ["O", 0.2814, 0.802, 0.4895], ["O", 0.6162, 0.9757, 0.7809], ["O", 0.6416, 0.2582, 0.7854], ["O", 0.4691, 0.8561, 0.6516], ["O", 0.8698, 0.6745, 0.6514], ["O", 0.2817, 0.715, 0.6165], ["O", 0.1265, 0.6306, 0.4598], ["O", 0.346, 0.113, 0.7398], ["O", 0.092, 0.5283, 0.7995], ["O", 0.3555, 0.5635, 0.704], ["O", 0.0708, 0.7914, 0.7734], ["Al", 0.1329, 0.0204, 0.5845], ["O", 0.9968, 0.4471, 0.4907], ["Hf", 0.8534, 0.9001, 0.5341], ["O", 0.2914, 0.4584, 0.9607], ["Al", 0.852, 0.8329, 0.9267], ["O", 0.4924, 0.1625, 0.5587], ["O", 0.0718, 0.5919, 0.7128], ["O", 0.1488, 0.5211, 0.5552], ["Al", 0.4606, 0.5236, 0.7498], ["O", 0.9398, 0.3086, 0.5564], ["O", 0.0425, 0.1275, 0.877], ["O", 0.9757, 0.3899, 0.6487]]}, "definitions": "The barrier for holes is the channel's valence edge less the insulator's, and that for electrons is the insulator's conduction edge less the channel's. By our own rule, the glass's valence edge passes over one filled level for every 20 anions, which in oxides usually puts it 0.2 to 0.7 eV under the highest, and with nitrogen can put it further. Its conduction edge passes over up to as many empty levels that are spread over fewer than ten atoms.", "notes_on_the_results": {"why_null": "The main method's barriers for holes are left null, as their mean misses the measurements on this pair by over 1 eV. So are any other method's that miss by as much, and any estimate that is made from them."}, "run_times": ["r²SCAN and HSE06 on the channel's crystal in our DFT code (8 atoms): 26 s on 16 vCPUs (Intel Xeon).", "melt, quench and vibrations of the glass with PET-MAD, 6 runs (110 atoms): 1,183 to 3,055 s each on 4 vCPUs (AMD EPYC, Intel Xeon).", "r²SCAN relaxation of the glass in our DFT code, 6 runs (110 atoms): 103 to 421 s each on 16 vCPUs (AMD EPYC, Intel Xeon).", "levels of the glass in our DFT code, once with HSE06 and twice with dielectric-dependent PBE0, 6 runs (110 atoms): 289 to 497 s each on 16 vCPUs (AMD EPYC).", "melt and quench of the insulator on the channel with PET-MAD, 10 runs (225 atoms): 495 to 1,260 s each on 16 vCPUs (AMD EPYC, Intel Xeon).", "r²SCAN relaxation of the stack in our DFT code, 10 runs (225 atoms): 121 to 373 s each on 16 vCPUs (AMD EPYC, Intel Xeon)."]}